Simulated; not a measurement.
{"formula": "LiMoO2", "space_group": "R-3m", "property": "relaxed structure and formation energy", "method": {"name": "r²SCAN+U (U = 2.7 eV on Mo)", "program": "our DFT code", "known_error": "On oxides and halides with a U in our tests, it missed measured formation enthalpies by 0.03 eV per atom and volumes by 1% on average. Its competing phases and elements may have used any of our builds. Put on one zero, their energies agreed within 0.13 meV per atom in nine of ten, but about one magnetic run in fifty ended in another state."}, "notes": ["A learned potential took the relaxation's first steps, and DFT finished it. No distortion of lower symmetry was looked for, except any that an order of spins or orbitals brings, so the crystal may be unstable against one.", "The hull is built from a list of measured and predicted phases of these elements, in the same method. Most of those were relaxed by a learned potential and then loosely by DFT, which in a few left the potential's cell as it was.", "The energies of the metals with a U, and of O₂, F₂ and Cl₂, each have a shift that is fitted to measured formation enthalpies.", "The formation energy is relative to bcc Li, Mo's fitted energy and O₂'s fitted energy.", "In r²SCAN+U, our DFT code puts Mo₂O₃, of which our lists have no measured sample, 0.2 eV per Mo below a mixture of Mo and MoO₂, with the metal at its fitted energy. VASP, whose U acts on other orbitals, puts it 0.1 eV above. So the energy of a reaction in which trivalent Mo changes its valence is unsure by a few tenths of an eV per Mo, which can bear on the energy above the hull.", "Its gap is called direct or indirect in the zone of the magnetic cell, which is 4 times as large as the crystal's primitive cell and folds its bands.", "The gap in r²SCAN+U may be too narrow, but a U on Mo or W can also open a gap in a crystal that is really a metal.", "r²SCAN+U can choose the wrong magnetic order, or give one to a crystal that really has none."], "caution": "Some of these results are doubtful; see the notes after them.", "structure": {"cell": {"a": 3.057, "c": 15.054}, "sites": [["Li", "3a", 0, 0, 0], ["Mo", "3b", 0, 0, 0.5], ["O", "6c", 0, 0, 0.2474]], "relaxed_in": "r²SCAN+U (U = 2.7 eV on Mo)", "before_relaxation": {"source": "a calculated one from the Materials Project", "space_group": "R-3m", "cell": {"a": 2.769, "c": 16.05}, "sites": [["Li", "3a", 0, 0, 0], ["Mo", "3b", 0, 0, 0.5], ["O", "6c", 0, 0, 0.2536]]}}, "values": {"formation_energy_eV_per_atom": -2.058, "energy_above_hull_meV_per_atom": 0, "band_gap_eV": 3.4, "gap_is_direct": false, "least_direct_gap_eV": 3.56, "density_g_per_cm3": 5.51, "volume_Å3_per_atom": 10.16, "magnetic_order": "antiferromagnetic", "kind_of_order_is_decided_in_this_method": true, "net_moment_μB_per_formula_unit": 0.0, "dimensions_of_bonding": 3, "is_polar": false, "nearest_neighbours_Å": {"Mo–O": 2.14, "Li–O": 2.19}, "neighbours": {"Li": "6 O at 2.19 Å [LiO₆ octahedron]", "Mo": "6 O at 2.14 Å [MoO₆ octahedron]", "O": "3 Mo at 2.14 Å and 3 Li at 2.19 Å"}, "shortest_distances_of_other_pairs_Å": {"Li–Li": 3.06, "Mo–Mo": 3.06, "Li–Mo": 3.07}, "lowest_mixture_of_other_formulas": [{"formula": "Li11Mo12O24", "space_group": "P1", "share_of_atoms": 0.653, "formation_energy_eV_per_atom": -2.036, "structure_is_from": "the Materials Project"}, {"formula": "Li7Mo5O12", "space_group": "C2", "share_of_atoms": 0.333, "formation_energy_eV_per_atom": -2.088, "structure_is_by_analogy": true}, {"formula": "Mo", "share_of_atoms": 0.014}], "energy_above_that_mixture_meV_per_atom": -33}, "notes_on_the_results": {"notes": ["Through its 6 O, Li shares edges with 6 Li and 6 Mo, and corners with 6 Mo. Through its 6 O, Mo shares edges with 6 Li and 6 Mo, and corners with 6 Li.", "Another structure of this formula, one from the Materials Project in space group C2/m, lies 17 meV per atom above the crystal.", "The lowest calculated mixture of competing phases rests on the fitted energy of Mo, with which that metal's compounds are usually off by 0.1 eV for each of its atoms, and seldom by over 0.3. Alloys and other metal-rich compounds of Mo are left out in r²SCAN+U, and one of them might lower the mixture.", "In its magnetic order, a distortion strains the crystal by up to 1.1% and shifts atoms by up to 0.08 Å, which is averaged out in the structure that is given.", "Occupations of the d shells' natural orbitals, out of 1 for each spin, with U = 2.7 eV on Mo: Mo, majority 0.98, 0.97, 0.96, 0.31, 0.30 and minority 0.26 × 2, 0.14 × 3.", "A U works against bonds between atoms of Mo or W, and favours moments in their place. In our tests the U stretched the Mo–Mo pairs of four halides 0.6 to 0.7 Å beyond their measured lengths, which r²SCAN alone missed by 0.2 to 0.3. It stretched two other crystals' by 0.2, and left several as they were. In this crystal, atoms of Mo or W have moments, and their polyhedra share edges or faces. Not all such neighbours really bond. But if these do, their moments, their couplings and the gap may be false, and a form with shorter bonds may be more stable. An oxide may also seem much more stable than it is: of 36 with such moments, the U lowered the energy above the hull in 28, and by over 100 meV per atom in 11."]}, "run_times": {"relaxation_and_ground_state": ["Our DFT code, r²SCAN+U single point, 33 runs: from 5 s (4 atoms, 540 k-points, light settings) to 19 s (8 atoms, 270 k-points, spin-polarised, light settings) on 4 vCPUs (AMD EPYC), summing to 5.0 min.", "Our DFT code, r²SCAN+U single point, 8 runs (spin-polarised): from 4 s (16 atoms, 120 k-points, light settings) to 12 s (8 atoms, 588 k-points) on 16 vCPUs (AMD EPYC), summing to 63 s.", "Our DFT code, r²SCAN+U search for the lowest filling of the orbitals, 2 runs (4 atoms, 81 k-points, spin-polarised, light settings): 53 to 73 s each on 4 vCPUs (AMD EPYC).", "Our DFT code, r²SCAN+U relaxation, 2 runs (4 atoms, spin-polarised): 12 s (240 k-points, 9 steps) and 45 s (1,323 k-points, 7 steps) on 4 vCPUs (AMD EPYC).", "Our DFT code, r²SCAN+U relaxation, 13 runs (spin-polarised): from 5 s (8 atoms, 120 k-points, 2 steps) to 40 s (4 atoms, 5,760 k-points, 6 steps) on 16 vCPUs (AMD EPYC), summing to 4.6 min.", "Our DFT code, r²SCAN+U single point, 2 runs (4 atoms, 256 k-points, spin-polarised): 7 to 10 s each on 4 vCPUs (AMD EPYC).", "Our DFT code, r²SCAN+U single point (16 atoms, 144 k-points, spin-polarised, light settings): 2.0 min on 16 vCPUs (AMD EPYC).", "Our DFT code, r²SCAN+U single point with band energies, 3 runs (16 atoms, 216 k-points, spin-polarised): from 10 s (bands at 22 k-points) to 17 s (bands at 108 k-points) on 16 vCPUs (AMD EPYC), summing to 40 s.", "Together these used 2.8 vCPU-hours."]}}